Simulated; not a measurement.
{"formula": "KPuBr6", "space_group": "R-3", "property": "relaxed structure and formation energy", "method": {"name": "r²SCAN+rVV10", "program": "dft", "known_error": "On compounds of Pa to Cm in our tests, with or without rVV10, it missed over 50 measured formation enthalpies by 0.07 to 0.08 eV per atom and 147 volumes by 2.2% on average."}, "notes": ["A learned potential took the relaxation's first steps, and DFT finished it. No distortion of lower symmetry was looked for, except any that an order of spins or orbitals brings, so the crystal may be unstable against one.", "The values with spin–orbit coupling rest on a further run, with no atom moved and the spins started along c. All the others leave it out. With Pa to Cm we haven't tested the coupling's effect on the formation energy against measurement, and it can differ much between functionals and between programs.", "The hull is built from a list of measured and predicted phases of these elements, in the same method. Most of those were relaxed by a learned potential and then loosely by DFT, which in a few left the potential's cell as it was.", "In our tests the cohesive energies of Th to Cm missed by up to 1 eV per atom.", "The density takes Pu's mass number as 244.", "The formation energy is relative to bcc K, distorted δ-Pu (not its usual form, antiferromagnetic in r²SCAN+rVV10, unlike the real metal) and solid Br₂.", "Our list of phases has no other structure of this formula, so none was compared.", "A partly filled 5f shell has several states in r²SCAN, and a calculation can end in one that is up to 0.1 eV per atom above the lowest, with another gap and another ranking of the magnetic orders.", "The moments on plutonium are the spins alone, without the orbital moment, which opposes the spin and is usually as large or larger. The real moments on plutonium, and their order, may be quite different, or they may vanish.", "Plutonium has no stable isotope, so this crystal is radioactive.", "Its gap is called direct or indirect in the zone of the magnetic cell, which is twice as large as the crystal's primitive cell and folds its bands. r²SCAN puts the filled 5f levels of plutonium too high and the empty ones too low, so the real gap may be much wider than r²SCAN's, as it was by 1.5 to 2 eV in our tests of three dioxides.", "r²SCAN+rVV10 can choose the wrong magnetic order, or give one to a crystal that really has none."], "structure": {"cell": {"a": 7.091, "c": 19.632}, "sites": [["K", "3a", 0, 0, 0], ["Pu", "3b", 0, 0, 0.5], ["Br", "18f", -0.002, 0.3907, 0.0887]], "relaxed_in": "r²SCAN+rVV10", "before_relaxation": {"source": "a calculated one from the Alexandria database", "space_group": "R-3", "cell": {"a": 7.399, "c": 20.296}, "sites": [["K", "3a", 0, 0, 0], ["Pu", "3b", 0, 0, 0.5], ["Br", "18f", 0.0123, 0.3968, 0.0902]]}}, "values": {"formation_energy_eV_per_atom": -1.426, "energy_above_hull_meV_per_atom": 89, "cohesive_energy_eV_per_atom": 3.12, "band_gap_eV": 0.85, "gap_is_direct": true, "least_direct_gap_eV": 0.85, "density_g_per_cm3": 4.44, "volume_Å3_per_atom": 35.62, "magnetic_order": "antiferromagnetic", "kind_of_order_is_decided_in_this_method": true, "net_moment_μB_per_formula_unit": 0.0, "formation_energy_with_spin_orbit_eV_per_atom": -1.459, "band_gap_with_spin_orbit_eV": 0.88, "dimensions_of_bonding": 3, "is_polar": false, "nearest_neighbours_Å": {"Pu–Br": 2.68, "K–Br": 3.28}, "neighbours": {"K": "6 Br at 3.28 Å [KBr₆ octahedron, angles 86 to 94°]", "Pu": "6 Br at 2.68 Å [PuBr₆ octahedron]", "Br": "1 Pu at 2.68 Å and 1 K at 3.28 Å"}, "lowest_mixture_of_other_formulas": [{"formula": "K2PuBr6", "space_group": "P2_1/c", "share_of_atoms": 0.562, "formation_energy_eV_per_atom": -1.814, "structure_is_from": "Alexandria"}, {"formula": "PuBr4", "space_group": "C2/c", "share_of_atoms": 0.312, "formation_energy_eV_per_atom": -1.583, "structure_is_by_analogy": true}, {"formula": "Br2", "share_of_atoms": 0.125}], "energy_above_that_mixture_meV_per_atom": 89}, "run_times": {"relaxation_and_ground_state": ["The learned potential PET-OMat, first guess at the structure, which DFT may not use (8 atoms): 9 s on 4 vCPUs (Intel Xeon).", "r²SCAN+rVV10 single point, 3 runs (8 atoms, spin-polarised): from 18 s (4×4×4 k-mesh, light settings) to 43 s (3×3×3 k-mesh) on 4 vCPUs, summing to 1.7 min.", "r²SCAN+rVV10 single point, 4 runs (spin-polarised): from 19 s (16 atoms, 25 k-points, light settings) to 45 s (8 atoms, 200 k-points) on 16 vCPUs (Intel Xeon), summing to 1.9 min.", "r²SCAN+rVV10 relaxation, 4 runs (spin-polarised): from 66 s (8 atoms, 200 k-points, 2 steps) to 4.3 min (16 atoms, 100 k-points, 2 steps) on 16 vCPUs (Intel Xeon), summing to 9.6 min.", "r²SCAN+rVV10 single point with band energies, 3 runs (16 atoms, spin-polarised): from 71 s (24 k-points, bands at 13 k-points) to 3.8 min (100 k-points, bands at 145 k-points) on 16 vCPUs (Intel Xeon), summing to 7.2 min.", "r²SCAN+rVV10+SOC single point with band energies (16 atoms, 24 k-points, bands at 13 k-points): 1.9 min on 32 vCPUs (AMD EPYC).", "Together these used 6.1 vCPU-hours."]}}